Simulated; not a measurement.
{"fragment": "F", "formula": "F", "covered_by": "O*, 15 in the cell, or 12.1 a nm²", "face": "tetragonal WSi₂(112)", "about": "Part of a network of reactions for the thermal atomic layer deposition of WSi2 on itself. The slab was cut from the crystal at rev-vdW-DF2's lattice (a = 3.226, c = 7.858 Å), and is 8.4 Å thick, with its lowest 57% of atoms held and Si outermost. In rev-vdW-DF2 it had the lowest surface energy of 19 endings of 9 low-index faces that aren't polar, each in its smallest cell, at chemical potentials midway between those of the film's equilibria with its two neighbouring solids. In rev-vdW-DF2's tests of this slab with Cl, CO and an adatom, a finer k-mesh than the energies' moved an energy of adsorption by up to 0.005 eV (0.3%), a wider cell (where the site was the same) by 0.04 eV (2.4%), and more held layers by 0.09 eV (5.5%), where the percentages are of those energies' mean size. Its outer atoms shift off their symmetric places, in patterns that lie within 0.02 eV a cell of one another. The film is taken to be this form of the crystal, though it may grow in another, or be amorphous.", "method": "Plane-wave PAW DFT in our DFT code. rev-vdW-DF2 made the structures and vibrations, from starts that learned potentials proposed, and r²SCAN+rVV10, optB88-vdW and RPBE are single points on those structures. optB88-vdW is close kin to rev-vdW-DF2, so their agreement shows little. RPBE has no dispersion, so it binds large fragments too weakly, to the slab and to each other. A star marks what is adsorbed. Energies are electronic, with no zero-point energy unless they say so. PET-MAD ran with D3 dispersion. The slab is W24Si60, with its lowest 48 atoms held, in a cell of 1.24 nm² by 25 Å, with a dipole correction. Its k-mesh is 2×2 shifted for structures and 3×3 for energies, which are extrapolated from a Gaussian smearing of 0.2 eV. Each energy had a search for lower electronic states. rev-vdW-DF2's also tested for a magnet, and the other methods have spin only where it found one. In a bond or a structure the slab's atoms are marked (s) and the layer's (l), and z is from the slab's highest atom under the layer alone. Atoms count as bonded within 1.22 times the sum of their covalent radii plus 0.1 Å, and hollows of different stacking aren't told apart. Wavenumbers are with the slab held still, so by the reduced mass the stretch of a bond to one of its atoms is too low, by up to about half where that atom is much the lighter. The layer is held still too, so the stretch of a heavy atom's bond to one of its light atoms can be several times too low. The layer's copies are spectators, and whatever the equation names is added to them. Every structure has that same count, which stay whole on the slab but are arranged anew, and its energy is taken against the layer alone, as its own search arranged it, which needn't be the lowest way. What is added can squeeze the spectators into the rest of a small cell, which can cost more than on a wide face at this coverage. Only a metal atom that is added, bare or in a complex, may bond to spectators, and not if one of its ligands is their like. Any other bond to one counts as another species, and so as another step. Whether such a layer would form, or last at a process's temperature, isn't tested here.", "the_layer_alone_in_rev-vdW-DF2": {"copies_by_their_bonds": {"O to 2 Si": 9, "O to 2 Si and 1 W": 6}, "copies_under_a_slab_atom": 3, "it_rebuilds_the_face": "It moves atoms of the slab by up to about 1.4 Å."}, "known_errors": ["Against 9 binding energies of H, O and small molecules on Ru, Rh and Ir, derived from measurements, the mean absolute error was 0.33 eV (29% of the mean size) in rev-vdW-DF2, 0.49 (43%) in r²SCAN+rVV10, 0.33 (29%) in optB88-vdW and 0.29 (25%) in RPBE. In rev-vdW-DF2, all of them were too strong. RPBE's error is mostly that of NH₃ and two alkanes, which it binds too weakly or not at all. In rev-vdW-DF2, 7 differences between them of over 0.2 eV (0.61 on average) were 25% off, and 100% had the right sign. So rev-vdW-DF2 missed our pass mark (0.2 eV and 25%, with differences under 50% off and 85% right in sign). Trends between faces are barely tested. No measured case had a halogen, a precursor or a large ligand, or was on Mo or a compound.", "That check is of clean faces. Among spectators only two values were checked, water's binding among O on Ru and CO's barrier to burning among O on Rh (with 0.44 of a layer, against the measured 0.5), and the mean absolute error was 0.18 eV (20% of the mean size) in rev-vdW-DF2, 0.33 (37%) in r²SCAN+rVV10, 0.18 (21%) in optB88-vdW and 0.27 (30%) in RPBE. These are too few for a pass.", "A lower arrangement may exist. A fragment that is no step's reactant has seldom had such a start.", "Of 161 random states and tops on covered faces, a search twice as long from another seed found one lower by over 0.1 eV for 29 (18%), by 1.12 eV at most, and only a higher one for 25. It found one for 1 of the 2 that had none.", "In 14 random cases with no spin in the narrower cells, VASP's r²SCAN+rVV10 gave the saddles' heights over their two ends within 0.008 eV of this program's on average (1.0% of their mean size), and 0.04 eV at worst."], "search": "The learned potential PET-MAD relaxed 124 starts, and then 64 changes to the lowest. Some were set aside, as one of the slab's atoms left its site (7 starts). Another learned potential relaxed the lowest again. DFT relaxed 3 of the proposed structures.", "reaction": "F(g) → F*", "its_energy_eV": {"covered": {"rev-vdW-DF2": -5.58, "r²SCAN+rVV10": -5.71, "optB88-vdW": -5.62, "RPBE": -4.99, "range": "0.72 eV, 13% of their mean size (0.13 eV without RPBE)", "signs": "agree"}, "clean": {"rev-vdW-DF2": -5.66, "r²SCAN+rVV10": -5.61, "optB88-vdW": -5.63, "RPBE": -5.26}}, "rise_from_the_clean_face_eV": {"rev-vdW-DF2": 0.08, "r²SCAN+rVV10": -0.1, "optB88-vdW": 0.02, "RPBE": 0.27, "range": "0.37 eV, 315% of their mean size (0.18 eV without RPBE)", "signs": "differ"}, "in_rev-vdW-DF2": {"bonded": "F to 1 Si", "bonded_on_the_clean_face": "F to 1 Si", "bonds_to_the_slab_Å": {"F1–Si(s)": [1.58]}, "bader_charge_e": -0.84, "work_function_eV": {"the_layer_alone": 5.66, "with_it": 5.47}, "to_the_nearest_spectators_Å": ["F1–O(l) 2.58", "F1–O(l) 2.58", "F1–O(l) 2.69"], "structure_Å": "F1 0.00 0.00 2.17; Si(s) -0.51 -0.42 0.73; O(l) -1.98 -1.09 0.92; O(l) 0.75 -1.28 0.06; O(l) -0.63 0.86 -0.30"}, "notes_on_the_results": {"doubts": ["F*, with the layer, moves an atom of the slab by about 1.98 Å, so it doesn't simply lie on the face as that was cut."]}, "run_times": ["a search for a fragment's layers with the learned potential PET-MAD (113 atoms): 4,256 s on 16 vCPUs (AMD EPYC).", "anneals by molecular dynamics, and relaxations with a learned potential, and not DFT (99 atoms): 131 s on one shared H100.", "relaxations with a learned potential, and not DFT, 2 runs (99 to 100 atoms): 1 to 2 s each on one shared H100.", "rev-vdW-DF2 relaxation of a slab in our DFT code, 6 runs (99 to 100 atoms): 96 to 254 s each on 16 vCPUs (AMD EPYC, Intel Xeon).", "rev-vdW-DF2 single point on a slab in our DFT code, with a search for lower electronic states, 3 runs (99 to 100 atoms): 31 to 345 s each on 16 vCPUs (AMD EPYC, Intel Xeon).", "a search for a fragment's poses with the learned potential PET-MAD (85 atoms): 71 s on 16 vCPUs (AMD EPYC).", "a search for a fragment's poses among spectators with the learned potential PET-MAD (100 atoms): 1,149 s on 16 vCPUs (Intel Xeon).", "r²SCAN+rVV10 single point on a slab in our DFT code, with a search for lower electronic states, 2 runs (99 to 100 atoms): 160 to 180 s each on 16 vCPUs (AMD EPYC).", "optB88-vdW single point on a slab in our DFT code, with a search for lower electronic states, 2 runs (99 to 100 atoms): 39 to 53 s each on 16 vCPUs (AMD EPYC).", "RPBE single point on a slab in our DFT code, with a search for lower electronic states, 2 runs (99 to 100 atoms): 55 to 61 s each on 16 vCPUs (AMD EPYC, Intel Xeon).", "rev-vdW-DF2 force constants of an adsorbate by finite differences in our DFT code (100 atoms): 324 s on 16 vCPUs (Intel Xeon)."]}